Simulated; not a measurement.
{"formula": "KTi2Br6", "space_group": "C2/m", "property": "refractive index and optical absorption", "method": {"name": "r²SCAN+U+rVV10 by independent particles, moved to HSE06's gap, without excitons, local fields, phonons or spin–orbit coupling", "program": "dft", "known_error": "We have no test on magnets, and in our tests on 54 other crystals with direct gaps over 1.2 eV, it missed the refractive index measured below the gap by 3% on average."}, "notes": ["In a magnet one shift for all transitions is crude, and those within an ion's own shell, which colour many such crystals, are missing.", "HSE06 can hold up moments and open a false gap in a compound that is really a metal, as many with one d electron or a mixed valence are.", "The onsets share the error of HSE06's gap. In our tests on 44 magnetic insulators of 3d metals, HSE06 missed the measured gap, mostly an edge of absorption, by 0.7 eV on average, and was usually too wide.", "Coordinates of k are in the reciprocal axes of the conventional cell.", "The remaining notes are on the crystal's structure and ground state.", "In our tests on five chlorides and bromides, the gap in r²SCAN with a U was up to 1.5 eV too narrow.", "r²SCAN+U+rVV10 can choose the wrong magnetic order, or give one to a crystal that really has none.", "With a U, an order of the d orbitals can distort a crystal far more than it really does."], "caution": "Some of these results are doubtful; see the notes after them.", "structure": {"cell": {"a": 6.793, "b": 11.47, "c": 7.301, "beta": 90.41}, "sites": [["K", "2a", 0, 0, 0], ["Ti", "4h", 0, 0.341, 0.5], ["Br", "4i", 0.3705, 0, 0.7253], ["Br", "8j", 0.173, 0.1761, 0.2997]], "relaxed_in": "r²SCAN+U+rVV10 (U = 1.4 eV on Ti)", "starting_structure": "a calculated one from the Alexandria database"}, "values": {"refractive_index_at_long_wavelengths": 2.28, "electronic_permittivity": 5.19, "refractive_index_at_589_nm": 1.8, "refractive_index_at_589_nm_by_polarisation": {"along b": 1.53, "nearly perpendicular to the ab plane": 1.9, "at 7° from a": 1.95}, "birefringence_at_long_wavelengths": 1.037, "birefringence_at_589_nm": 0.412, "abbe_number": null, "onset_of_direct_absorption_at_1_per_μm_eV": 0.8, "onset_above_band_gap_eV": 0.0, "onset_of_direct_absorption_at_10_per_μm_eV": 0.86, "direct_absorption_at_589_nm_per_μm": 0.21, "efficiency_of_an_ideal_solar_cell_0.5_μm_thick_by_direct_absorption_percent": 13.1}, "ground_state": {"method": "r²SCAN+U+rVV10", "program": "dft", "energy_above_hull_meV_per_atom": 20, "magnetic_order": "ferromagnetic", "kind_of_order_is_decided_in_this_method": false}, "notes_on_the_results": {"notes": ["Those differ slightly, which adds to the error of any difference between the runs, and can by itself fail a check.", "Every transition is moved up by 0.35 eV, which makes the least direct gap 0.80 eV, as in HSE06. That is also its band gap.", "The transition across r²SCAN+U+rVV10's least direct gap, at the zone-boundary point k = (0, 0, 0.5), is weak: its Kane energy 2|p|²/m is 0.16 eV, as a mean over polarisations. No transition at that point up to 3.0 eV higher has a mean Kane energy of 1 eV. But absorption is strong just above that gap, so the transition across the least direct gap doesn't describe the edge.", "Some polarisation reaches 1 per μm at 0.80 eV, but from 1.89 to 2.53 eV none does, and only at 3.26 eV do they all. The first polarisation lies along b and the last along b, 0° apart. In between, the strongest absorption falls back to 0.08 per μm, at 2.01 eV.", "Up to 8 eV, the mean ε₂, smoothed by 0.1 eV, has peaks of 7.7 at 0.9 eV, 0.33 at 3.2 eV and 4.0 at 6.3 eV.", "Light of 589 nm lies above the direct gap, so the index there is the real part of a complex one, which we haven't tested and which can change fast with the wavelength. The mean index rises by 0.1660 from 656 to 486 nm, for an Abbe number of 4.9, which doesn't count, since the crystal absorbs at or near those wavelengths.", "Sunlight (AM1.5G) offers 54.6 mA/cm² above the band gap of 0.80 eV, of which a film 500 nm thick on a mirror, with no reflection at its front, absorbs 28.5. With only the radiative loss of a perfect absorber with that gap, a film's efficiency would be 13.1%.", "A weaker band lies below the main absorption, and the onset at 1 per μm may be either's.", "The remaining notes are on the crystal's structure and ground state.", "The crystal's relaxation began in space group P-31m with 9 atoms in the primitive cell, and didn't keep that symmetry.", "The magnetic order is undecided, since the lowest states are too close to rank with confidence."]}, "run_times": {"this_property": ["HSE06 single point with band energies, 2 runs (9 atoms, 30 k-points, bands at 6 k-points, spin-polarised): 36 to 51 s each on 16 vCPUs (Intel Xeon).", "PBEsol+U single point (9 atoms, 12 k-points, spin-polarised): 9 s on 4 vCPUs (Intel Xeon).", "PBEsol+U search for the lowest filling of the orbitals (9 atoms, 12 k-points, spin-polarised, light settings): 2.9 min on 4 vCPUs (Intel Xeon).", "PBEsol+U single point (9 atoms, 12 k-points, spin-polarised): 11 s on 4 vCPUs (Intel Xeon).", "r²SCAN+U+rVV10 single point with independent-particle optics (9 atoms, 192 k-points, 96-point k-mesh for the optics, 99 bands, k·p interpolation between the k-points, spin-polarised): 45 s on 16 vCPUs (Intel Xeon).", "r²SCAN+U+rVV10 single point with independent-particle optics (9 atoms, 192 k-points, 1 k-point for the optics, 23 empty bands, spin-polarised): 36 s on 16 vCPUs (AMD EPYC).", "Together these used 58 vCPU-minutes."]}}